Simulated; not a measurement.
{"formula": "CuMo2SbO8", "space_group": "C2/c", "property": "lattice thermal conductivity", "of": {"temperature_K": 600}, "method": {"name": "the phonons' Boltzmann equation with three-phonon, four-phonon and isotope scattering, and wave-like tunnelling between branches, on forces from r²SCAN", "program": "The DFT code, phono3py 4.13 and FourPhonon 1.3, with our own scripts for the force constants", "known_error": "In our tests near 300 K, some in PBEsol, crystals that were too anharmonic for this method or had imaginary modes came out at 0.3 to 4 times the measured value."}, "notes": ["An element's sites are numbered in the order in which the structure lists them.", "Wavevectors q are in the reciprocal axes of the conventional cell.", "The values leave out spin–orbit coupling.", "The remaining notes are on the crystal's structure and ground state.", "r²SCAN binds monovalent Cu in oxides too weakly against divalent Cu and the metal, by about 0.1 eV for each Cu atom in our test against measurement. So it makes Cu₂O unstable against CuO and Cu, though the real one is stable.", "r²SCAN puts Cu's and Ag's filled d levels too high, so such a compound's gap is typically 0.8 to 1.5 eV too narrow, and can close."], "caution": "Some of these results are doubtful; see the notes after them.", "structure": {"cell": {"a": 21.811, "b": 4.907, "c": 5.561, "beta": 100.56}, "sites": [["Cu", "4c", 0.25, 0.25, 0], ["Mo", "8f", 0.1379, 0.2425, 0.2758], ["Sb", "4e", 0, 0.6915, 0.25], ["O", "8f", 0.0525, 0.4108, 0.1179], ["O", "8f", 0.1049, 0.0365, 0.4834], ["O", "8f", 0.1613, 0.4583, 0.9512], ["O", "8f", 0.2112, 0.0823, 0.2802]], "relaxed_in": "r²SCAN", "starting_structure": "a measured one from the Crystallography Open Database"}, "values": {"conductivity_W_per_m_K": null}, "ground_state": {"method": "r²SCAN", "program": "dft", "energy_above_hull_meV_per_atom": 4, "magnetic_order": "none"}, "notes_on_the_results": {"notes": ["The conductivity isn't settled, since at 600 K the calculated widths of its phonons are on average 8.8% of their frequencies, and we trust this perturbation theory only up to 8%. The fitted force constants give no imaginary phonon.", "The solution itself came to 1.34 W/(m K), as a mean over directions. That and the figures below may be far off, and count as no values. In our tests, crystals that were too anharmonic mostly came out at 0.4 to 0.9 times their measured conductivities, but CuI at 4 times. The force constants were fitted to the forces in 70 randomly displaced supercells, with Born charges found by perturbation theory with r²SCAN.", "By direction, the solution came to 1.08 W/(m K) along a, 1.28 along b and 1.68 along c.", "The heat capacity is 3.14 MJ/(m³ K). In displacements as large as classical thermal motion's, the cubic forces are 22% of the harmonic ones. The strongest bonds set that figure, which says little of a loosely held atom. Over all the modes, most of which carry little heat, the phonons' widths are on average 8.8% of their frequencies. Four-phonon collisions make 19% of the scattering of those that carry the heat.", "Half of the heat is carried by phonons below 73 cm⁻¹, and nine tenths below 711, in a spectrum that reaches 878. Half is carried by free paths of over 1.8 nm, in modes that hold 2.3% of the heat capacity. Half is carried by phonons that are faster than 2.3 km/s, and half by those that live longer than 0.96 ps. These medians follow whichever modes still carry the heat, so more scattering can raise them.", "By frequency, in steps of 100 cm⁻¹ from zero, the shares of the heat are 58, 13, 6, 4, 1, 4, 3 and 7%, with 5% above 800. By branch, counted from the lowest at each wavevector, the first 6 carry 14, 21, 13, 4, 3 and 2%, and the other 66 together 43%.", "These are the 8 modes with the largest shares of the heat on this mesh of 294 wavevectors, each with its number of equivalent wavevectors, its frequency, speed and lifetime, and their joint share: branch 3 at q = (1/3, 0, −1/7), ×2, 45 cm⁻¹, 4.4 km/s, 4.4 ps, 2.3%; branch 3 at q = (0, 0, 1/7), ×2, 44 cm⁻¹, 4.6 km/s, 3.4 ps, 2.1%; branch 2 at q = (0, 1/7, 1/7), ×4, 38 cm⁻¹, 2.6 km/s, 5.0 ps, 1.8%; branch 2 at q = (1/3, 1/7, 0), ×4, 31 cm⁻¹, 2.7 km/s, 4.0 ps, 1.7%; branch 2 at q = (1/3, 1/7, 1/7), ×4, 43 cm⁻¹, 2.9 km/s, 4.5 ps, 1.6%; branch 1 at q = (1/3, 1/7, 0), ×4, 27 cm⁻¹, 2.9 km/s, 3.2 ps, 1.5%; branch 3 at q = (1/3, 0, 0), ×2, 25 cm⁻¹, 4.6 km/s, 4.8 ps, 1.5%; branch 2 at q = (1/3, 0, −1/7), ×2, 26 cm⁻¹, 2.8 km/s, 5.8 ps, 1.3%. The modes nearest Γ also stand for the longer waves that the mesh misses, so their shares, and those of the lowest frequencies, depend on the mesh. The four-phonon rates are sampled at random, so the lifetime and share of a mode that is scattered mostly that way can be far off.", "It would be 12% higher without four-phonon scattering, the same with one isotope of each element, and the same by relaxation times, which treat every collision as resisting the flow. Tunnelling between modes gives 52% of it, or 0.69 W/(m K), which is left out of the shares of the heat above. Our own correction for the longest sound waves, which phono3py's mesh samples poorly, gives 5% of the conductivity. In grains of 100 nm, whose walls scatter every phonon, it is 1.31 W/(m K), or 98% as much. That includes 0.69 W/(m K) of tunnelling, which was calculated again with the walls' scattering added to the modes' widths. Of the heat in those grains, tunnelling aside, half is carried below 77 cm⁻¹ and nine tenths below 715, and the lowest three branches carry 46%. With tunnelling, the conductivity within such a grain is 1.05 W/(m K) along a, 1.25 along b and 1.64 along c. Tunnelling isn't calculated again for the mean values without four-phonon scattering and with one isotope of each element, but is held at 0.69 W/(m K).", "By the fitted force constants, the lowest optical mode at Γ is 60 cm⁻¹, moving the atoms mostly along c, with 58% of its kinetic energy on Sb, 21% on O (13% on O2) and 17% on Mo; and the lowest mode of the waves that double the cell, at the zone-boundary point q = (1, 0, 0), is 24 cm⁻¹, moving the atoms mostly along c, with 41% of its kinetic energy on Mo, 34% on Sb and 25% on O. Under 40 cm⁻¹ the fit can be off by tens of cm⁻¹, and can hide a weak instability. A mode can be low because its atoms are heavy, so these shares needn't show which atom is held most loosely.", "At 600 K its phonons are strongly damped. Heat then also shifts their frequencies, which is left out, and can change the value by a third or more.", "A separate calculation of its harmonic spectrum, by frozen waves, found no imaginary mode at its own wavevectors."]}, "run_times": {"this_property": ["Drawing of randomly displaced supercells: 2 s on 4 vCPUs (Intel Xeon).", "r²SCAN single point, 74 runs: from 14 s (72 atoms, 8 k-points) to 57 s (120 atoms, 12 k-points) on 16 vCPUs, summing to 40 min.", "r²SCAN DFPT permittivity and Born charges with their ground state (24 atoms, 100 k-points, further k-points of its own for the field's response): 36 s on 16 vCPUs (AMD EPYC).", "phono3py and FourPhonon, phonon Boltzmann transport with three-phonon scattering and randomly sampled four-phonon processes, after a fit of force constants to given forces (24 atoms, 294 three-phonon q-points): 7.8 min on 16 vCPUs (AMD EPYC).", "Together these used 13 vCPU-hours."]}}